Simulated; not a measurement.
{"formula": "Pu2HCl3", "space_group": "C2/m", "property": "plasma frequency and Fermi velocity", "method": {"name": "r²SCAN+U (U = 1 eV on Pu)", "program": "The DFT code and BoltzTraP2 26.3.1", "known_error": "In our tests on 28 metals, its plasma frequencies missed the measured ones by 13% in the median and were mostly too high, most of all in the magnets Fe and FeSn, at 1.7 and 2.6 times the measured."}, "notes": ["BoltzTraP2 interpolated the bands from 1531 irreducible k-points. The sums over the Fermi surface are at 300 K, without spin–orbit coupling, averaged over magnetic domains. The plasma frequency is Drude's, unscreened. All electrons are taken to have one mean free path λ, which isn't calculated. Correlations that make electrons heavier are left out.", "In reality an actinide's 5f bands are much changed by spin–orbit coupling and by correlation, which are left out, so these figures are only a rough guide wherever those bands reach the Fermi level.", "These figures depend on the U, and this method can leave a real Mott insulator metallic.", "These are the figures of the magnetic order that is given, and can change much with that order.", "The remaining notes are on the crystal's structure and ground state.", "The ground state's moments on plutonium are the spins alone, without the orbital moments that spin–orbit coupling brings. The real moments on plutonium, and their order, may be quite different, and in many such metals they vanish.", "r²SCAN+U can choose the wrong magnetic order, or give one to a crystal that really has none."], "caution": "Some of these results are doubtful; see the notes after them.", "values": {"plasma_frequency_eV": 0.46, "rms_fermi_velocity_1e5_m_per_s": 0.53, "resistivity_times_mean_free_path_1e-16_ohm_m2": 134, "lowest_plasma_frequency_eV": 0.28, "highest_plasma_frequency_eV": 0.63, "resistivity_times_mean_free_path_along_best_axis_1e-16_ohm_m2": 72.8, "resistivity_times_mean_free_path_along_worst_axis_1e-16_ohm_m2": 286}, "structure": {"cell": {"a": 15.267, "b": 4.138, "c": 10.379, "beta": 114.87}, "sites": [["Pu", "4i", 0.093, 0, 0.4502], ["Pu", "4i", 0.3618, 0, 0.1936], ["H", "4i", 0.0799, 0, 0.6718], ["Cl", "4i", 0.1554, 0, 0.0061], ["Cl", "4i", 0.2722, 0, 0.3833], ["Cl", "4i", 0.4434, 0, 0.7579]], "relaxed_in": "r²SCAN+U (U = 1 eV on Pu)", "starting_structure": "a calculated one from the Alexandria database"}, "ground_state": {"method": "r²SCAN+U", "program": "dft", "energy_above_hull_meV_per_atom": 0, "magnetic_order": "antiferromagnetic", "kind_of_order_is_decided_in_this_method": false}, "notes_on_the_results": {"notes": ["The plasma frequency is 0.63 eV at 12° from the normal to the bc plane, 0.39 along b and 0.28 at 12° from c, with a root mean square of 0.46. On their own k-mesh, these sums have 0.71 states per eV and atom at the Fermi level.", "The resistivity times λ is 72.8 × 10⁻¹⁶ Ω m² at 12° from the normal to the bc plane, 194 along b and 286 at 12° from c, with a harmonic mean of 134.", "A plasma frequency under 0.2 eV may be mostly the k-mesh's noise.", "The remaining notes are on the crystal's structure and ground state.", "The lowest calculated mixture of competing phases rests on the fitted energy of Pu, with which that metal's compounds can be off by 1 eV for each of its atoms. Alloys and other metal-rich compounds of Pu are left out in r²SCAN+U, and one of them might lower the mixture.", "The magnetic order is undecided, since the lowest states are too close to rank with confidence.", "The gap depends on the order: in r²SCAN+U and on the same k-points, another state, with a net moment of 6.0 μB per formula unit, has a gap of 0.28 eV.", "An order of the f orbitals strains the crystal by up to 0.7% and shifts atoms by up to 0.03 Å, which is averaged out in the structure that is given.", "The crystal comes out as a metal with its U, which suits insulators: a U favours moments, and an order of charges or orbitals that would open a gap can be missed."]}, "run_times": {"this_property": ["r²SCAN+U single point with band energies, 9 runs (24 atoms, 144 k-points, spin-polarised): from 12 min (bands at 212 k-points) to 28 min (bands at 510 k-points) on 16 vCPUs (Intel Xeon), summing to 2.7 h.", "BoltzTraP2, band interpolation and Boltzmann transport, 4 runs (24 atoms, 8 bands): from 2 s (74 irreducible k-points) to 10 s (1,531 irreducible k-points) on 4 vCPUs, summing to 17 s.", "Together these used 42 vCPU-hours."]}}